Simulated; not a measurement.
{"formula": "HgTe", "space_group": "F-43m", "property": "the optical frequencies, with the atoms that move in each", "method": {"name": "lattice dynamics at Γ, starting from the crystal as relaxed in SCAN", "program": "VASP 6.6.1", "run_in": "SCAN", "as_run": ["VASP calculated the vibrations at Γ from displacements in SCAN, for the relaxed crystal."], "in_general": "The harmonic frequencies at the zone centre of the primitive cell are calculated in the ground state's own method and magnetic order, for a metal or an insulator. They leave out the longitudinal shift, anharmonicity and the rest of the zone, so they can't show that a crystal is stable. Against 15 or more crystals' measurements, r²SCAN's and HSE06's highest frequency was typically 2 or 3% off, more if soft. Our DFT code gives the force constants, or VASP the forces on displaced atoms, from which our own scripts take them. The scripts impose the crystal's symmetry and the acoustic sum rule, and find the modes."}, "notes": ["VASP calculated the vibrations at Γ from displacements in SCAN, for the relaxed crystal."], "structure": {"cell": {"a": 6.489}, "sites": [["Hg", "4a", 0, 0, 0], ["Te", "4c", 0.25, 0.25, 0.25]], "relaxed_in": "SCAN", "starting_structure": "a measured one from the Crystallography Open Database"}, "values": {"lowest_optical_vibration_at_Γ_in_cm⁻¹": 89, "highest_vibration_at_Γ_without_the_longitudinal_shift_in_cm⁻¹": 89}, "notes_on_the_results": {"notes": ["Optical vibrations at Γ in cm⁻¹: 89 (×3). Its kinetic energy is 61% Te and 39% Hg.", "Each element's frequency in cm⁻¹, if one of its atoms moved in every primitive cell, all in step, with the other atoms held, as a root mean square over sites and directions: Hg 56 and Te 70. The root mean square of all the frequencies at Γ, with the three acoustic ones as zero, is 63 cm⁻¹."]}, "run_times": {"this_calculation": ["VASP, SCAN forces in one displaced cell for Γ phonons, 4 runs (2 atoms, 14×14×14 k-mesh): 87 s to 2.4 min each on 16 vCPUs, summing to 8.3 min."]}}